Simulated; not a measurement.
{"formula": "Ca3Ti2O7", "space_group": "Cmc2_1", "property": "piezoelectric response", "method": {"name": "r²SCAN, from the Berry phases and stresses of strained cells, the Born charges and the vibrations at Γ, at 0 K", "program": "dft", "known_error": "In our tests of r²SCAN on three crystals like wurtzite, d₃₃ was 2 to 20% from the measured one, and a soft crystal's coefficients, or those whose electrons' and atoms' parts largely cancel, can be much further off."}, "notes": ["The coefficients are the independent ones of one domain, in Voigt's notation, with x along a and y in the plane of a and b. e is for a held strain, and d for a free crystal.", "The remaining notes are on the crystal's structure and ground state.", "The gap in r²SCAN is typically 20 to 30% too narrow, by our tests."], "values": {"largest_longitudinal_e_C_per_m2": 4.87, "largest_longitudinal_d_pC_per_N": 26.5, "largest_shear_d_pC_per_N": 41.7, "size_of_hydrostatic_d_pC_per_N": 15.9, "largest_longitudinal_g_mV_m_per_N": 27.8, "largest_thickness_coupling_k2_percent": 10.4, "largest_shear_thickness_coupling_k2_percent": 14.4, "largest_clamped_film_e31f_C_per_m2": 2.61, "largest_harvesting_figure_GPa": 9.6, "e_C_per_m2": {"e15": -0.05, "e24": 3.56, "e31": -0.21, "e32": 1.96, "e33": 4.41}, "d_pC_per_N": {"d15": -0.5, "d24": 41.7, "d31": -14.8, "d32": 5.7, "d33": 25.0}, "elastic_constants_GPa": {"C11": 265, "C12": 128, "C13": 119, "C22": 249, "C23": 97.2, "C33": 224, "C44": 85.4, "C55": 90.9, "C66": 92.2}}, "structure": {"cell": {"a": 19.387, "b": 5.406, "c": 5.451}, "sites": [["Ca", "4a", 0, 0.2463, 0], ["Ca", "8b", 0.1876, 0.2415, 0.076], ["Ti", "8b", 0.0996, 0.2499, 0.5438], ["O", "4a", 0, 0.3214, 0.5517], ["O", "8b", 0.0843, 0.0388, 0.2446], ["O", "8b", 0.1121, 0.4601, 0.8241], ["O", "8b", 0.1976, 0.1862, 0.5164]], "relaxed_in": "r²SCAN", "starting_structure": "a calculated one from the Materials Project"}, "ground_state": {"method": "r²SCAN", "program": "dft", "energy_above_hull_meV_per_atom": 11, "magnetic_order": "none"}, "notes_on_the_results": {"notes": ["The longitudinal e is largest in size along (x, y, z) = (0.00, 0.59, 0.80), at +4.87 C/m². Of that, −0.06 comes from the electrons with the atoms held, and +4.93 from the atoms' shifts.", "A plate's most nearly longitudinal thickness vibration has a coupling k² of up to 10.4%, with the plate's normal along (x, y, z) = (0.00, 0.49, 0.87). Along it, the static permittivity with the cell held is 92.9, and the stiffness against stretching is 242 GPa. A shear thickness vibration's k² is up to 14.4%, with the normal along b.", "In a film that its substrate holds in the plane, the transverse coefficient e₃₁,f, which is the charge on its faces for a stretch in the plane, is up to 2.61 C/m² in size, with the film's normal along (x, y, z) = (0.00, 0.48, 0.88). The harvesting figure e₃₁,f²/ε is up to 9.6 GPa, with the normal along (x, y, z) = (0.89, 0.29, 0.34), where the film's relative permittivity is 40.7.", "In size, the largest longitudinal d is 26.5 pC/N, along (x, y, z) = (0.00, 0.54, 0.84). The largest voltage coefficient g of a plate with electrodes on its faces, which is d over the free crystal's permittivity, both along its normal, is 27.8 mV m/N, along (x, y, z) = (0.00, 0.47, 0.88). The largest shear coefficient of any cut is 41.7 pC/N in size, with the field along b, and the shear in a plane that contains the field. The hydrostatic coefficient, which is the polarisation that an equal pressure on all sides gives, is 15.9 pC/N in size. For a field along the polar axis, in whichever sense gives the larger result, the least of the three principal strain coefficients is −14.8 pC/N."]}, "run_times": {"this_property": ["r²SCAN DFPT Γ-point phonons, permittivity and Born charges with their ground state (24 atoms, 75 k-points, 144-point k-mesh for the field's response in a reduced basis): 30 min on 16 vCPUs (AMD EPYC).", "r²SCAN single point with Berry-phase polarisation (24 atoms, 5×5×5 k-mesh): 77 s on 4 vCPUs (AMD EPYC).", "r²SCAN single point with Berry-phase polarisation, 6 runs (24 atoms, 5×5×5 k-mesh): 25 s to 1.8 min each on 16 vCPUs (AMD EPYC), summing to 7.4 min.", "Together these used 10 vCPU-hours."]}}